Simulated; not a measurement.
{"what": "The passage of one Ga atom through monolayer h-BN with a six-atom hole (one ring).", "series": ["Metals through monolayer h-BN with a six-atom hole (one ring) (the metal changes)", "Ga through openings in monolayer h-BN (the opening changes)", "Ga through sheets with a six-atom hole (one ring) (the sheet changes)"], "method": "Plane-wave PAW DFT in our DFT code, with a smooth cutoff about 510 eV, Gaussian smearing of 0.01 eV, a dipole correction and a search for lower electronic states at each minimum and top. Structures, and every value that names no other method, are from r²SCAN+rVV10 on Γ alone, at its own lattice constant. The values of HSE06+rVV10, rev-vdW-DF2, RPBE are single points at those structures, and not their own minima or saddles. HSE06's rVV10 has our DFT code's own fitted damping. RPBE has no dispersion. The periodic cell is neutral, with one guest, and the sheet free-standing, with no substrate, metal film or field. Energies are static, with no zero-point or thermal terms, and with collinear spin and no spin–orbit coupling.", "search": "The learned potential PET-MAD-S 1.6 proposed the structures: it dropped the atom on up to ten spots of each face (or of one, where they're alike) and put it at 16 random places in the sheet, all within 3.5 Å of the defect's middle. The minima and tops given here were then relaxed in r²SCAN+rVV10, with every atom free and the cell fixed, the tops by a climbing elastic band. The atom was also dropped into the widest channel in r²SCAN+rVV10 itself. The path is the lowest over all those hops, which may be joined through copies by symmetry. Hops that looked far lower than the highest weren't climbed. No path was tried on which the atom stays behind in place of one of the sheet's, so a lower route may exist.", "lab_check": "The barriers are unchecked, as we found no measured one for a metal's passage through a known opening. Against related measurements, mostly on supported sheets or bulk crystals, r²SCAN+rVV10 missed two of our marks. Taking a top under the free atom's energy plus 0.3 eV as passable, it gave 4 of 5 reported outcomes (3 of them inferred with DFT's help), but not the only one that was blocked, Au at bilayer silica. For K on graphene it gave a binding 46% (0.46 eV) stronger, and a height just over 7% lower, than those on graphite, against marks of 25% and 7%. It met our marks on 6 bond lengths in graphene's holes (1.2% off on average; 4 are EXAFS fits of N-doped carbon powders) and on adatoms' sites and magnetism (5 of 6 right, but not Co's site).", "known_errors": "The search can miss a lower path or minimum. A second one, with other random starts and twice the effort, moved 5 of 58 random cases' barriers by over 0.1 eV: one down by 0.4 eV (53%), and four up by 8 to 14%. Another learned potential led DFT to a barrier over 0.1 eV lower in 2 of 27 (by 4 to 5%), and to such a deeper minimum in 1 of 28 (by 7% of its binding). Cells about twice as large moved 10 barriers by 0.05 eV on average (1.5% of their mean, but 45% of the smallest), and their binding energies by up to 7%, though the cases that depend most on the k-mesh weren't among them. In 4 cases VASP, on the same structures, differed by up to 0.02 eV in the barrier (at most 8%) and up to 0.13 eV in the binding energy (29% of that one).", "definitions": "A minimum counts if the guest has pulled none of the sheet's atoms from its place and lies within 4.3 Å of the defect's axis, or else only where no other was found. A landing is the lowest such one that an atom dropped from that side relaxed into, which can lie within the sheet, or at which the proposed paths stopped at over 0.5 Å from the middle on that side, if the way from there has the same top. A barrier is the path's top over that landing, so it leaves out the energy to get away again afterwards. The binding energy is the free atom's and the empty sheet's, less that of the deepest minimum that counts, which needn't lie on the path. A height is over the sheet's middle plane, as that lies about the atom. The solid metal is α-Ga.", "empty_sheet": {"cell": "B33N33", "unstrained_lattice_constant_A": 2.499, "faces_are_alike": true, "widest_straight_channel_radius_to_the_nuclei_A": 2.84, "buckling_A": 0.01, "cell_moment_muB": {"r²SCAN+rVV10": 0.0, "HSE06+rVV10": 0.0, "rev-vdW-DF2": 0.0, "RPBE": 0.0}, "highest_filled_and_lowest_empty_level_from_the_upper_vacuum_eV": {"r²SCAN+rVV10": [-5.41, -2.42], "HSE06+rVV10": [-6.14, -2.23]}, "about": "This is the lowest form that was found from starts near the plain cut. One whose atoms have hopped to other sites could be lower.", "largest_move_as_the_opening_relaxed_A": 0.33}, "free_atom_moment_muB": {"r²SCAN+rVV10": 1.0, "HSE06+rVV10": 1.0, "rev-vdW-DF2": 1.0, "RPBE": 1.0}, "outcome": "From above the atom relaxes as far as it does from below, so no barrier was found on the way in. What holds it back is the depth of its minimum. In r²SCAN+rVV10 the opening holds the atom 4.2 eV more tightly than the perfect sheet does, so getting away costs more than passing.", "energies": {"barrier_from_above_eV": {"r²SCAN+rVV10": 0.0}, "binding_energy_eV": {"r²SCAN+rVV10": 4.54, "HSE06+rVV10": 4.49, "rev-vdW-DF2": 4.31, "RPBE": 3.82}, "deepest_minimum_over_the_solid_metal_eV": {"r²SCAN+rVV10": -1.51}, "deepest_minimum_over_an_adatom_on_the_perfect_sheet_eV": {"r²SCAN+rVV10": -4.22, "HSE06+rVV10": -4.18, "rev-vdW-DF2": -4.0, "RPBE": -3.89}}, "agreement": {"binding_energy": "The 4 functionals span 0.72 eV (16% of r²SCAN+rVV10's value), and agree on the sign."}, "landing_from_above": {"height_A": -0.02, "nearest_neighbours_A": {"N": [1.9], "B": [2.22]}, "guest_hirshfeld_moment_muB": 0.23, "guest_bader_charge_e": 0.81, "largest_move_of_a_sheet_atom_A": 0.3, "cell_moment_muB": {"r²SCAN+rVV10": 1.0, "HSE06+rVV10": 1.0, "rev-vdW-DF2": 1.0, "RPBE": 1.0}, "highest_filled_and_lowest_empty_level_from_the_upper_vacuum_eV": {"r²SCAN+rVV10": [-5.12, -4.1], "HSE06+rVV10": [-5.79, -4.03]}}, "structures": {"about": "Cartesian positions in Å, from r²SCAN+rVV10, of the guest and of 24 of the sheet's atoms about its way.", "cell": [[14.996, 0.0, 0.0], [-7.498, 12.987, 0.0], [0.0, 0.0, 14.0]], "empty": ["B -1.15 3.59 0.00", "N 0.00 2.84 0.00", "B 2.54 -2.80 0.00", "N 3.76 -3.61 0.00", "N 2.46 -1.42 0.00", "B 2.79 1.61 0.00", "N 3.77 0.70 0.00", "B 1.15 3.59 0.00", "N 2.49 2.91 0.01", "B 3.69 -0.80 0.00", "N 5.00 -1.45 0.00", "B 5.03 1.44 0.00", "N -3.76 -3.61 0.00", "N -3.77 0.70 0.00", "B -1.27 -5.08 0.00", "B -2.54 -2.80 0.00", "N -1.28 -3.61 0.00", "B -3.69 -0.80 0.00", "N -2.46 -1.42 0.00", "B -2.79 1.61 0.00", "N -2.49 2.91 -0.01", "B 1.27 -5.08 0.00", "B 0.00 -3.22 0.00", "N 1.28 -3.61 0.00"], "landing_from_above": ["Ga 0.75 -0.82 -0.03", "B -1.16 3.58 -0.01", "N 0.00 2.84 -0.01", "B 2.54 -2.89 0.01", "N 3.77 -3.63 0.02", "N 2.53 -1.47 0.01", "B 2.59 1.49 -0.02", "N 3.74 0.70 -0.01", "B 1.19 3.57 -0.01", "N 2.49 2.87 -0.02", "B 3.75 -0.76 0.01", "N 5.01 -1.45 0.02", "B 5.00 1.44 -0.01", "N -3.74 -3.59 0.01", "N -3.79 0.70 0.02", "B -1.25 -5.02 -0.02", "B -2.49 -2.78 0.00", "N -1.23 -3.57 -0.02", "B -3.71 -0.79 0.03", "N -2.47 -1.39 0.02", "B -2.81 1.60 0.01", "N -2.49 2.90 -0.01", "B 1.26 -5.06 -0.02", "B 0.02 -2.92 -0.02", "N 1.27 -3.61 -0.01"]}, "run_times": ["relaxation with r²SCAN+rVV10 in our DFT code (2 atoms): 4 s on 8 vCPUs (AMD EPYC).", "starting structures, relaxed by the learned potential PET-MAD-S 1.6 (66 atoms): 75 s on 4 vCPUs (AMD EPYC).", "r²SCAN+rVV10 relaxations in our DFT code, with searches for lower electronic states, 22 runs (66 to 67 atoms): 25 to 244 s each on 16 vCPUs (AMD EPYC, Intel Xeon).", "a search for resting places and paths, by the learned potential PET-MAD-S 1.6 (67 atoms): 128 s on 8 vCPUs (Intel Xeon).", "single points in our DFT code, with searches for lower electronic states, by r²SCAN+rVV10, rev-vdW-DF2, RPBE, 3 runs (1 to 67 atoms): 45 to 297 s each on 16 vCPUs (AMD EPYC).", "HSE06+rVV10 single point in our DFT code, started from r²SCAN+rVV10's, with searches for lower electronic states (67 atoms): 30 s on one H100.", "HSE06+rVV10 single point in our DFT code, started from r²SCAN+rVV10's, with searches for lower electronic states, 2 runs (1 to 66 atoms): 21 to 30 s each on one H200.", "r²SCAN+rVV10 relaxation of the solid metal in our DFT code (4 atoms): 29 s on 8 vCPUs (Intel Xeon)."]}